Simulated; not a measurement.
{"property": "capture of carriers at a defect's level", "host": "monoclinic HfO₂", "formula": "HfO2", "space_group": "P2_1/c", "defect": "Ta on a site of Hf next to Y on a site of Hf", "symbol": "Ta_Hf–Y_Hf", "level": "(+1/0)", "series": ["Capture at the levels of Ta_Hf–Y_Hf in monoclinic HfO₂", "Capture at the (+1/0) level of Ta_Hf in monoclinic HfO₂, alone and with a neighbouring defect", "Capture at the (+1/0) level of Y_Hf in monoclinic HfO₂, alone and with a neighbouring defect"], "method": "Every value is calculated by DFT, and not measured, in our plane-wave PAW DFT code. Each is under its method's name: the screened hybrid HSE06; DD-r²SCAN, which is r²SCAN with a share of 1/ε∞ = 0.22 of unscreened exact exchange; the middle-range hybrid HISS; or plain r²SCAN, whose gap is too narrow. The cell has 144 sites, on r²SCAN's lattice, with one mean-value k-point and smooth cutoffs centred on 510 eV (HSE06 and HISS) and 540 eV (DD-r²SCAN and r²SCAN). Each charge's start came from a search of many sites, shapes and spins in r²SCAN and HSE06, on an earlier build. HSE06 relaxed those starts. To find two states that a downhill path joins, one charge's structure is then given the other charge and relaxed. Each method relaxed both states at those spins, and followed each along the line through the minima, with closed shells kept unpolarised. Lower electronic states were searched for at both minima's structures, and not at the other points. The points take a looser SCF tolerance than the default, which moved a test's energy by under 0.2 meV. Where the carrier leaves its orbital on the defect, the difference of the two curves is extended as a straight line. Levels have Kumagai and Oba's correction (Phys. Rev. B 89, 195205), and count from that method's own band edges. The ions beyond the cell are added, as a second vibration that a point charge displaces, to the relaxation energies, Huang–Rhys factors, light, barriers and cross-sections. Cross-sections follow Alkauskas, Yan and Van de Walle (Phys. Rev. B 90, 075202), on each method's anharmonic curves. All take HSE06's electron–phonon coupling with the bands within 26 meV of the edge, uncorrected for the cell's charge, and a point charge's Sommerfeld factor at HSE06's harmonic mean mass. That analysis is by our own code. There is no spin–orbit coupling, dispersion term, vibrational entropy or narrowing of the gap by vibrations.", "lab_check": {"result": "This kind missed most of the marks that were set before it was compared with measurements. Only its levels passed. The figures are HSE06's, mostly for Si, Ge and GaN, and no gate oxide or silicon nitride was checked.", "levels": "Passed in HSE06 and DD-r²SCAN, and missed in the other two. 55 of 57 were found, and missed by 0.13 eV on average (10% of the gap), and by up to 0.67. DD-r²SCAN's missed by 0.13, HISS's by 0.18 and r²SCAN's by 0.28. Differences within a host missed by 0.14 eV, which is 90% of their mean size, though those over 0.2 eV had the right sign in 93% of pairs. The only three in oxides (Ga₂O₃ and ZnO) were all about 0.4 eV too shallow (34 to 71% of their depth). HSE06's gaps of GaN and AlN are 8% too narrow, and the other hybrids' 5 to 16% too wide. Oxides' gaps may be further off.", "relaxation_energies": "Missed. 20 were too large by 0.17 eV on average (53% of the measured mean), as an offset and not a factor, and the other hybrids' were larger still. In GaN about 0.07 eV of that comes from how the measured ones are defined. Changes within a host were good to 28%, and those over 0.1 eV had the right sign in 96% of pairs. Ten phonon energies were 37% too low, largely as they leave out the ions beyond the cell.", "light": "Missed. All 16 energies were too low, by 0.45 eV on average (17%; DD-r²SCAN's missed by 12% and HISS's by 11%) and by up to 1.3 in ZnO, though changes over 0.2 eV within a host all had the right sign. Ten widths in GaN were within 11% on average, but their order was unreliable.", "cross_sections": "Missed badly. 30 of 44 got a value. The 16 that release under three times their relaxation energy were off by a median factor of 10, and by up to 10⁵. The other 14 were off by a median factor of about 6,000, and by up to 10¹⁰ or more, nearly all too low, as were all 7 at attractive centres.", "barriers": "Missed. The cross-sections' own had a value for only 11, which missed by 0.02 eV on average, or as much as their size. Of the 16 classical barriers on the curves, 8 were under 0.1 eV, and the rest were 0.12 to 2.3 eV. So a high barrier or a small cross-section here doesn't show that the real capture is slow."}, "known_error": "A random sample, of 69 levels of 25 defects, was repeated in HSE06 in a cell about twice as large, at one k-point. In gaps over 2 eV the levels moved by 0.3% of the gap on average, the relaxation energies by 1.5% of their mean and the barriers by 5% of theirs. In narrower gaps those were 1.3%, 7% and 27%, the last mostly in a few cases. Cross-sections typically moved under twofold, but at worst by over 10⁵ (in Ge). By the later, fuller set of those repeats, about one in nine distances between the minima, and one in seven Huang–Rhys factors, moved by 10% or more. Searching 26 crossings in all coordinates changed their barriers by about 20% of their mean, and lowered 5 by over 0.1 eV. In a small cell, VASP's HSE06 repeated 172 sums of the two relaxation energies to 0.3% of their mean in the wider gaps, and to 0.5% in the narrower. In one more it ended in another electronic state, and was 55% higher. A barrier that rests on an extended curve is rough. Searching 61 defects again, with three times the random moves, found a lower state at 7 of their 183 stable charges (4%).", "definitions": "Q is the mass-weighted distance along the straight line from the higher charge's minimum (x = 0) to the lower's (x = 1). A charge's relaxation energy is its energy at the other's structure above its own minimum. Its phonon energy is from the cell's curvature along Q about that minimum, and its Huang–Rhys factor counts the phonons in its relaxation. A barrier on the curves is the least classical energy at which the two states meet, with the carrier at its band's edge. Tunnelling or a crossing off the line can make a real activation energy far lower, and a repulsive centre's field adds to it. Marcus's is (released − λ)²/4λ, for the mean relaxation energy λ, where the two are within twofold. A capture is inverted if it releases more than the final charge's relaxation energy. Light's energies are vertical ones, between the level and that band's edge. They're given where they lie in the gap and both charges keep the carrier on the defect, and don't show that it glows. A width is at half height, for a Gaussian. It takes one vibration along the line for all those in the cell, and so is narrower than they would give wherever soft and stiff ones both take part. A cross-section is for direct capture by many phonons alone, into one final structure, and is the coefficient over √(3kT/m), with the density-of-states mass. It leaves out capture through excited or hydrogen-like states, other vibrations, Auger capture and light, so a real one can be far larger. The carrier is taken to be in its band, though many oxides trap holes by themselves. A host's atom between the sites, with an empty site beside it, has sometimes just swung aside by about 1 Å, with its bonds whole. A small v is a vacancy.", "notes_with_values_in_HSE06_unless_they_name_another_method": ["In this host HSE06 traps a hole with no defect, about 0.11 eV from its band's edge. So a defect binds one only by as much as its level is deeper than that.", "Some of these results are doubtful; see the notes after them."], "band_gap_eV": {"HSE06": 5.72, "DD-r²SCAN": 6.58, "HISS": 6.58, "r²SCAN": 4.59}, "level_above_valence_band_eV": {"HSE06": 0.31, "DD-r²SCAN": 0.79, "HISS": 0.82}, "distance_between_the_minima_u½Å": {"HSE06": 3.32, "DD-r²SCAN": 3.52, "HISS": 3.65}, "longest_move_of_an_atom_Å": {"HSE06": 0.16, "DD-r²SCAN": 0.17, "HISS": 0.18}, "part_of_each_relaxation_energy_from_ions_beyond_the_cell_eV": 0.28, "states": [{"charge": 1, "net_spin_μB": 1, "structure_in_HSE06": "One Ta lies on a 7-fold site of Hf, with 7 O at 1.90 to 2.20 Å. One Y lies on a 7-fold site of Hf, with 7 O at 2.16 to 2.37 Å. Those two atoms are 3.96 Å apart.", "relaxation_is_a_rough_one_from_an_extended_curve_in": "HSE06, DD-r²SCAN and HISS", "relaxation_energy_eV": {"HSE06": 0.99, "DD-r²SCAN": 1.22, "HISS": 1.34}, "phonon_energy_meV": {"HSE06": 24, "DD-r²SCAN": 26, "HISS": 26}, "Huang_Rhys_factor": {"HSE06": 32.0, "DD-r²SCAN": 40.0, "HISS": 43.0}}, {"charge": 0, "net_spin_μB": 0, "structure_in_HSE06": "One Ta lies on a 7-fold site of Hf, with 7 O at 1.90 to 2.21 Å. One Y lies on a 7-fold site of Hf, with 7 O at 2.15 to 2.32 Å. Those two atoms are 3.95 Å apart.", "relaxation_energy_eV": {"HSE06": 1.27, "DD-r²SCAN": 1.38, "HISS": 1.47}, "phonon_energy_meV": {"HSE06": 28, "DD-r²SCAN": 28, "HISS": 28}, "Huang_Rhys_factor": {"HSE06": 39.0, "DD-r²SCAN": 42.0, "HISS": 45.0}}], "electron_capture": {"reaction": "Ta_Hf–Y_Hf(+1) + e⁻ → Ta_Hf–Y_Hf(0)", "centre": "attractive", "energy_released_eV": {"HSE06": 5.41, "DD-r²SCAN": 5.79, "HISS": 5.75}, "barrier_on_the_curves_eV": {"HSE06": "over 2.5", "DD-r²SCAN": "over 2.5", "HISS": "over 2.5"}, "Marcus's_barrier_eV": {"HSE06": "over 2.5", "DD-r²SCAN": "over 2.5", "HISS": "over 2.5"}, "emitted_light_eV": {"HSE06": 4.14, "DD-r²SCAN": 4.41, "HISS": 4.28}, "its_width_at_0_K_eV": {"HSE06": 0.54, "DD-r²SCAN": 0.54, "HISS": 0.55}, "doubts_on_the_cross_section": "In HSE06 the capture releases over three times its relaxation energy, where one vibration gives far too little, and other routes usually take over. An attractive centre often captures much faster through its hydrogen-like states.", "direct_multiphonon_cross_section_at_300_K_cm²": {"HSE06": "under 1e-24", "DD-r²SCAN": "under 1e-24", "HISS": "under 1e-24"}, "in_HSE06": {"coupling_eV_per_u½Å": 0.0047, "coupling_taken_at": "Ta_Hf–Y_Hf(+1)", "Sommerfeld_factor_at_300_K": 10.0}}, "hole_capture": {"reaction": "Ta_Hf–Y_Hf(0) + h⁺ → Ta_Hf–Y_Hf(+1)", "centre": "neutral", "energy_released_eV": {"HSE06": 0.31, "DD-r²SCAN": 0.79, "HISS": 0.82}, "barrier_rests_on_an_extended_curve_in": "HSE06, DD-r²SCAN and HISS", "barrier_on_the_curves_eV": {"DD-r²SCAN": 0.04, "HISS": 0.06}, "Marcus's_barrier_eV": {"HSE06": 0.15, "DD-r²SCAN": 0.05, "HISS": 0.06}, "absorbed_light_that_frees_the_carrier_eV": {"HSE06": 1.58, "DD-r²SCAN": 2.17, "HISS": 2.3}, "doubts_on_the_cross_section": "A value over 1.4e-14 cm² passes what s-wave scattering allows at 300 K, so it only shows that the capture is very fast.", "direct_multiphonon_cross_section_at_300_K_cm²": {"HSE06": 1.2e-15, "DD-r²SCAN": 3.7e-14, "HISS": 2.3e-14}, "its_range_among_the_hybrids_in_decades": 1.5, "in_HSE06": {"coupling_eV_per_u½Å": 0.065, "coupling_taken_at": "Ta_Hf–Y_Hf(+1)", "Sommerfeld_factor_at_300_K": 1.0, "coefficient_at_300_K_cm³_per_s": 7.9e-09, "cross_section_cm²": {"150 K": 1.8e-16, "450 K": 2.9e-15}, "its_activation_energy_near_300_K_eV": 0.07}}, "agreement_between_methods": {"the_level_lies": {"in the gap's lower half": "HSE06, DD-r²SCAN and HISS"}, "the_lower_barrier_on_the_curves_is": {"the hole's": "HSE06, DD-r²SCAN and HISS"}, "the_electron's_capture_is": {"inverted": "HSE06, DD-r²SCAN and HISS"}, "the_hole's_capture_is": {"not inverted": "HSE06, DD-r²SCAN and HISS"}, "range_of_λ_among_the_hybrids_as_percent_of_its_mean": 21}, "atoms_in_HSE06": {"orbital_that_takes_the_carrier": "By Löwdin's projections at x = 0.5 and one k-point, which can make like atoms differ, it has 53% on O13 (mostly p), 10% on O15 (mostly p) and 8% on O14 (mostly p), and 8% on the half of the atoms that is furthest from the defect.", "bonds_and_near_distances_that_change_most_Å_from_+1_to_0": ["Hf2–O13 2.155 → 2.010", "O19–Hf2 2.118 → 2.246", "Hf1–O13 2.140 → 2.024", "O13–Y1 2.365 → 2.253", "Hf1–O16 2.105 → 2.204", "Hf1–O18 2.159 → 2.244"], "columns": "atom | place at x = 0, in Å from the defect's middle | move to x = 1, in Å | moments at x = 0 and 1, in μB | Bader charges likewise", "nearest_atoms": ["Ta1 | 1.44 1.34 -0.20 | 0.00 0.00 0.00 | 0.00 0.00 | 3.10 3.09", "Y1 | -1.44 -1.34 0.20 | -0.01 0.03 0.04 | 0.01 0.00 | 2.27 2.27", "O1 | -0.16 0.34 -0.44 | 0.01 0.00 -0.04 | 0.02 0.00 | -1.30 -1.30", "O2 | 0.32 2.79 0.47 | 0.00 -0.01 0.01 | 0.00 0.00 | -1.31 -1.32", "O3 | 0.75 1.95 -2.04 | 0.00 0.01 -0.01 | 0.00 0.00 | -1.33 -1.34", "O4 | 2.97 2.41 -1.12 | 0.00 0.00 0.00 | 0.00 0.00 | -1.38 -1.38", "O5 | 2.06 -0.11 1.17 | 0.01 0.03 -0.01 | 0.01 0.00 | -1.38 -1.38", "O6 | 0.40 -2.41 0.60 | -0.01 0.01 -0.03 | 0.01 0.00 | -1.37 -1.36", "O7 | 2.55 2.32 1.41 | 0.00 0.02 0.01 | 0.00 0.00 | -1.39 -1.39", "O8 | 2.49 -0.19 -1.38 | 0.00 -0.01 -0.01 | 0.00 0.00 | -1.40 -1.40", "O9 | -2.17 -2.83 -1.25 | 0.00 0.00 0.01 | 0.00 0.00 | -1.41 -1.41", "O10 | -2.59 -2.87 1.48 | -0.02 -0.02 0.00 | 0.01 0.00 | -1.41 -1.41", "O11 | -3.02 -0.10 1.31 | -0.07 0.00 -0.03 | 0.01 0.00 | -1.42 -1.42", "O12 | -2.58 -0.19 -1.44 | 0.00 0.01 -0.01 | 0.00 0.00 | -1.41 -1.41", "O13 | -0.60 -0.56 2.26 | -0.08 -0.04 -0.03 | 0.74 0.00 | -0.87 -1.36", "Hf1 | 1.15 -1.79 2.43 | -0.15 0.06 -0.01 | 0.00 0.00 | 2.75 2.76", "Hf2 | -1.99 0.96 2.91 | 0.10 -0.09 -0.04 | 0.00 0.00 | 2.77 2.76", "O14 | -0.20 -3.12 3.15 | 0.02 -0.10 -0.01 | 0.06 0.00 | -1.33 -1.36", "O15 | -0.16 1.89 3.07 | -0.01 0.10 0.08 | 0.09 0.00 | -1.32 -1.36", "O16 | 2.69 -2.84 1.46 | -0.04 0.03 0.00 | 0.00 0.00 | -1.40 -1.41", "O17 | -1.17 0.24 4.76 | 0.01 0.01 0.02 | 0.02 0.00 | -1.35 -1.36", "O18 | 2.17 -2.78 4.05 | -0.03 0.02 0.01 | 0.00 0.00 | -1.41 -1.41", "O19 | -2.98 2.43 4.06 | 0.00 0.00 0.00 | 0.00 0.00 | -1.40 -1.41"]}, "curves_in_HSE06": {"columns": "x | Q in u½Å | the cell's energy in eV above its own minimum, of Ta_Hf–Y_Hf(+1) | of Ta_Hf–Y_Hf(0). Brackets mark a point that the curve leaves out, as one charge's electrons are changing their state there or before it, and a dash one that wasn't obtained.", "points": ["-1.70 | -5.66 | 2.606 | 6.824", "-1.26 | -4.19 | 1.405 | 4.833", "-0.84 | -2.79 | 0.609 | 3.237", "-0.44 | -1.45 | 0.161 | 2.007", "0.00 | 0.00 | 0.000 | 0.990", "0.25 | 0.83 | 0.047 | 0.564", "0.50 | 1.66 | 0.171 | 0.254", "0.75 | 2.49 | (0.301) | 0.064", "1.00 | 3.32 | (0.345) | 0.000", "1.37 | 4.55 | (0.494) | 0.147", "1.74 | 5.79 | (0.933) | 0.610", "2.12 | 7.03 | (1.706) | 1.412", "2.50 | 8.29 | (2.875) | 2.613"]}, "host_crystal": {"primitive_cell_Å": ["5.1136 0.0000 -0.0068", "0.0000 5.1816 0.0000", "-0.8647 0.0000 5.2237"], "supercell_matrix": [[-1, 2, -1], [1, 2, 1], [2, -1, -1]], "nearest_image_Å": 12.4, "means_over_directions_in_r²SCAN": {"optical_permittivity": 4.55, "static_permittivity": 17.6, "mean_longitudinal_optical_phonon_meV": 83}, "masses_of_one_band_and_valley_in_HSE06": {"electron": {"density_of_states": 1.6, "harmonic_mean": 1.3}, "hole": {"density_of_states": 3.1, "harmonic_mean": 2.7}}}, "notes_on_the_results": {"notes_with_values_in_HSE06_unless_they_name_another_method": ["In DD-r²SCAN the carrier changes its orbital on the defect between the minima. The curves keep to one orbital, so barriers beyond that change are less sure.", "In r²SCAN a carrier spread over the cell on relaxing, so there are no values.", "With no defect, this host traps two holes in HSE06 as an O–O bond, and this level is little deeper than that, if at all. "]}, "run_times": ["HSE06 relaxation and search for lower electronic states in our DFT code, 3 runs (144 atoms): 32 to 47 s each on one H100.", "HSE06 in our DFT code: both charges' relaxations, the points of both curves, and the searches for lower electronic states (144 atoms): 316 s on one H100.", "HSE06 relaxation of the perfect supercell, and band edges in the primitive cell, in our DFT code (144 atoms): 19 s on one H200.", "HSE06 electron–phonon couplings with the band edges in our DFT code (144 atoms): 152 s on one H100.", "DD-r²SCAN in our DFT code: both charges' relaxations, the points of both curves, and the searches for lower electronic states (144 atoms): 334 s on one H100.", "DD-r²SCAN relaxation of the perfect supercell, and band edges in the primitive cell, in our DFT code (144 atoms): 17 s on one H200.", "HISS in our DFT code: both charges' relaxations, the points of both curves, and the searches for lower electronic states (144 atoms): 363 s on one H100.", "HISS relaxation of the perfect supercell, and band edges in the primitive cell, in our DFT code (144 atoms): 49 s on one H200.", "r²SCAN in our DFT code: both charges' relaxations, the points of both curves, and the searches for lower electronic states (144 atoms): 1,069 s on 32 vCPUs (AMD EPYC 9755).", "r²SCAN relaxation of the perfect supercell, and band edges in the primitive cell, in our DFT code (144 atoms): 20 s on 32 vCPUs (AMD EPYC)."]}